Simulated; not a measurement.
{"formula": "Mg2Pd6Te", "space_group": "P-62m", "property": "relaxed structure and formation energy", "method": {"name": "r²SCAN", "program": "dft", "known_error": "On alloys and other crystals with few anions or none in our tests, it missed measured formation enthalpies by 0.05 eV per atom and volumes by 1.5% on average. Its competing phases and elements may have used any of our builds. Put on one zero, their energies agreed within 0.13 meV per atom in nine of ten, but about one magnetic run in fifty ended in another state."}, "notes": ["A learned potential took the relaxation's first steps, and DFT finished it. No distortion of lower symmetry was looked for, except any that an order of spins or orbitals brings, so the crystal may be unstable against one.", "The values with spin–orbit coupling rest on a further run, with no atom moved. All the others leave it out.", "The hull is built from a list of measured and predicted phases of these elements, in the same method. Most of those were relaxed by a learned potential and then loosely by DFT, which in a few left the potential's cell as it was.", "In our tests the cohesive energies of 22 transition metals missed by 0.4 eV per atom on average, and a compound carries its elements' errors in proportion.", "The states at the Fermi level are averaged over about 0.1 eV.", "A label such as Pd1 counts that element's sites, in the structure's order.", "The formation energy is relative to hcp Mg, fcc Pd (ferromagnetic in r²SCAN, unlike the real metal; the moments lower that metal by about 10 meV per Pd atom) and trigonal Te.", "Our list of phases has no other structure of this formula, so none was compared."], "structure": {"cell": {"a": 7.458, "c": 3.036}, "sites": [["Mg", "2c", "1/3", "2/3", 0], ["Pd", "3f", 0.3008, 0, 0], ["Pd", "3g", 0.6245, 0, 0.5], ["Te", "1b", 0, 0, 0.5]], "relaxed_in": "r²SCAN", "before_relaxation": {"source": "a calculated one from the Alexandria database", "space_group": "P-62m", "cell": {"a": 7.559, "c": 3.023}, "sites": [["Mg", "2c", "1/3", "2/3", 0], ["Pd", "3f", 0.3033, 0, 0], ["Pd", "3g", 0.6268, 0, 0.5], ["Te", "1b", 0, 0, 0.5]]}}, "values": {"formation_energy_eV_per_atom": -0.43, "energy_above_hull_meV_per_atom": 102, "cohesive_energy_eV_per_atom": 3.8, "band_gap_eV": 0.0, "states_at_fermi_level_per_eV_per_atom": 0.27, "unenhanced_sommerfeld_coefficient_mJ_per_K2_per_mol_of_atoms": 0.64, "density_g_per_cm3": 9.25, "volume_Å3_per_atom": 16.25, "magnetic_order": "none", "formation_energy_with_spin_orbit_eV_per_atom": -0.422, "band_gap_with_spin_orbit_eV": 0.0, "states_at_fermi_level_with_spin_orbit_per_eV_per_atom": 0.28, "dimensions_of_bonding": 3, "is_polar": false, "nearest_neighbours_Å": {"Mg–Pd": 2.62, "Pd–Te": 2.71}, "neighbours": {"Mg": "9 Pd (3 at 2.62 and 6 at 2.79 Å) and 2 Mg at 3.04 Å", "Pd1": "2 Mg at 2.62 Å, 2 Te at 2.71 Å and 8 Pd (2 at 2.85, 4 at 2.98 and 2 at 3.04 Å)", "Pd2": "4 Mg at 2.79 Å, 1 Te at 2.80 Å and 8 Pd (2 at 2.85, 4 at 2.98 and 2 at 3.04 Å)", "Te": "9 Pd (6 at 2.71 and 3 at 2.80 Å) and 2 Te at 3.04 Å"}, "lowest_mixture_of_other_formulas": [{"formula": "MgPd5Te", "space_group": "P4/mmm", "share_of_atoms": 0.622, "formation_energy_eV_per_atom": -0.465, "structure_is_from": "OQMD"}, {"formula": "MgPd2", "space_group": "Pnma", "share_of_atoms": 0.333, "formation_energy_eV_per_atom": -0.587, "structure_is_from": "the Materials Project"}, {"formula": "MgTe", "space_group": "P6_3mc", "share_of_atoms": 0.044, "formation_energy_eV_per_atom": -1.061, "structure_is_from": "the Materials Project"}], "energy_above_that_mixture_meV_per_atom": 102}, "notes_on_the_results": {"notes": ["No lower state came from starting with parallel spins."]}, "run_times": {"relaxation_and_ground_state": ["The learned potential PET-MAD, first guess at the structure, which DFT may not use (9 atoms): 16 s on 4 vCPUs (AMD EPYC).", "r²SCAN single point, 5 runs (9 atoms): from 16 s (72 k-points, spin-polarised) to 60 s (300 k-points, spin-polarised, light settings) on 4 vCPUs (Intel Xeon), summing to 2.9 min.", "r²SCAN relaxation (9 atoms, 300 k-points, 5 steps): 27 s on 4 vCPUs (Intel Xeon).", "r²SCAN relaxation (9 atoms, 784 k-points, 4 steps): 24 s on 16 vCPUs (Intel Xeon).", "r²SCAN single point with band energies (9 atoms, 351 k-points, bands at 156 k-points): 23 s on 16 vCPUs (Intel Xeon).", "r²SCAN single point with density of states (9 atoms, 160 k-points, 1,280-point k-mesh for the density of states): 22 s on 4 vCPUs (Intel Xeon).", "r²SCAN+SOC single point with density of states (9 atoms, 160 k-points, 1,280-point k-mesh for the density of states): 28 s on 16 vCPUs (AMD EPYC).", "Together these used 36 vCPU-minutes."]}}